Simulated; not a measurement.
{"formula": "MnHBr4", "space_group": "P-1", "property": "magnetic ground state among collinear orders", "method": {"name": "r²SCAN+U+rVV10 (U = 1.7 eV on Mn)", "program": "our DFT code", "known_error": "On oxides and halides with a U in our tests, it told rightly whether a magnet has a net moment or is an antiferromagnet in 158 of 184, missed measured ordered moments by 0.3 μB on average, and gave an order to 10 of 11 that really have none. Its competing phases and elements may have used any of our builds. Put on one zero, their energies agreed within 0.13 meV per atom in nine of ten, but about one magnetic run in fifty ended in another state."}, "notes": ["The moments are spins alone, and a site's is that within a sphere whose radius is about 0.4 of its atom's shortest bond.", "A label such as Br1 counts that element's sites, in the structure's order.", "In our tests on five chlorides and bromides, the gap in r²SCAN with a U was up to 1.5 eV too narrow."], "caution": "Some of these results are doubtful; see the notes after them.", "values": {"magnetic_order": "antiferromagnetic", "kind_of_order_is_decided_in_this_method": true, "net_moment_μB_per_formula_unit": 0.0, "site_moments_μB": {"Mn": [3.95, -3.95], "Br1": [0.08, -0.08], "Br4": [0.05, -0.05]}, "list_of_orders": [{"order": "the ground state's order (spins opposed in all of the Mn–Mn pairs at 3.69 Å, all at 3.77 Å and all at 6.47 Å)", "energy_meV_per_magnetic_atom": -5.8}, {"order": "spins opposed in all of the Mn–Mn pairs at 3.69 Å, all at 3.77 Å and none at 6.47 Å", "energy_meV_per_magnetic_atom": -5.6}, {"order": "spins opposed in none of the Mn–Mn pairs at 3.69 Å, all at 3.77 Å and all at 6.47 Å", "energy_meV_per_magnetic_atom": -3.0}, {"order": "spins opposed in half of the Mn–Mn pairs at 3.69 Å, half at 3.77 Å and half at 6.47 Å", "energy_meV_per_magnetic_atom": -1.1}, {"order": "parallel spins", "energy_meV_per_magnetic_atom": 0}]}, "structure": {"cell": {"a": 6.1, "b": 6.407, "c": 7.791, "alpha": 86.12, "beta": 86.53, "gamma": 87.37}, "sites": [["Mn", "2i", 0.0108, 0.2561, 0.377], ["H", "2i", 0.4524, 0.7819, 0.8556], ["Br", "2i", 0.2324, 0.4321, 0.63], ["Br", "2i", 0.2361, 0.9219, 0.3905], ["Br", "2i", 0.2491, 0.9183, 0.8743], ["Br", "2i", 0.2534, 0.4033, 0.1465]], "relaxed_in": "r²SCAN+U+rVV10 (U = 1.7 eV on Mn)", "starting_structure": "a calculated one from the Alexandria database"}, "ground_state": {"method": "r²SCAN+U+rVV10", "program": "our DFT code", "energy_above_hull_meV_per_atom": 62}, "repeats": [{"of": "relaxation and ground state", "report": ["VASP relaxed MnHBr₄ again in r²SCAN+U+rVV10, from our DFT code's structure and magnetic order, with VASP's own PAW files. Our DFT code's values are in brackets.", "It has space group P-1, with a = 6.100 Å (6.100 Å), b = 6.400 Å (6.407 Å), c = 7.804 Å (7.791 Å), α = 86.15° (86.12°), β = 86.63° (86.53°), γ = 87.29° (87.37°), and no atom shifted by more than 0.015 Å within the cell.", "Formation energy: −0.666 eV per atom (−0.656).", "Volume: 25.27 Å³ per atom (25.25).", "Gap: 0.69 eV (0.59).", "Largest site moment: 3.92 μB (3.95).", "VASP's U acts within its atomic spheres, on other orbitals than our DFT code's, so the codes differ more than they would without a U. VASP's fitted energy for Mn was matched to our DFT code's results, so the formation energies agree partly by construction.", "The repeat ended in the magnetic order that it was started in.", "VASP can't search for the lowest filling of the d orbitals, so it was started from the one that our DFT code found, and kept that. Started from free atoms instead, it finds the same filling."], "run_times": {"this_calculation": ["The learned potential PET-OMat, finite-difference Hessian to precondition DFT's relaxation (48 atoms): 20 s on 4 vCPUs (AMD EPYC).", "VASP, r²SCAN+U+rVV10 relaxation (48 atoms, 84 k-points, spin-polarised, 3 steps): 5.6 h on 32 vCPUs (Intel Xeon).", "VASP, r²SCAN+U+rVV10 single point (48 atoms, 84 k-points, spin-polarised): 2.1 h on 32 vCPUs (Intel Xeon).", "VASP, r²SCAN+U+rVV10 single point (12 atoms, 72 k-points, spin-polarised): 5.7 min on 16 vCPUs (AMD EPYC).", "VASP, r²SCAN+U+rVV10 single point with band energies (12 atoms, 72 k-points, bands at 302 k-points, spin-polarised): 23 min on 16 vCPUs (AMD EPYC).", "Together these used 256 vCPU-hours."]}}], "notes_on_the_results": {"notes": ["By their coarse meshes of k-points, the list's energies can be several meV off.", "The crystal's relaxation began in space group C2/c with 12 atoms in the primitive cell, and didn't keep that symmetry.", "Spins are opposed in all of the Mn–Mn pairs at 3.69 Å and in all at 3.77 Å. The spins form alternating (010) layers, 3.1 to 3.3 Å apart.", "This is the lowest state found from 34 collinear starts. The list's distances and energies, per Mn, are from rougher runs with fewer k-points, on one structure close to the final one. With the two compared states relaxed and with the full k-points, this state lies 5.0 meV per Mn below parallel spins. Started afresh on this order's own structure, and relaxed, parallel spins lie 5.0 meV per Mn above it. The list leaves out further states, from −1.1 up.", "Parallel spins gain 247 meV per Mn by a distortion that changes the crystal's symmetry, to which an opposed order led, and the comparison allows for that.", "The electrons with a U may settle in several states, and this is the lowest that a search found in this cell."]}}